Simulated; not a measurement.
{"fragment": "BH2", "formula": "BH2", "covered_by": "B*, 11 in the cell, or 10.3 a nm²", "face": "Rh(211)", "about": "Part of a network of reactions for the thermal atomic layer deposition of Rh on itself. The slab was cut from the crystal at rev-vdW-DF2's lattice (a = 3.811 Å), and is 8.4 Å thick, with its lowest 50% of atoms held. It has (111) terraces three atoms wide, between (100) steps. In rev-vdW-DF2's tests of this slab with Cl, CO and an adatom, a finer k-mesh than the energies' moved an energy of adsorption by up to 0.02 eV (1.3%), a wider cell (where the site was the same) by 0.006 eV (0.4%), and more held layers by 0.03 eV (1.7%), where the percentages are of those energies' mean size. The clean slab has no moment in rev-vdW-DF2, but r²SCAN+rVV10 has a magnetic state that is 2 meV an atom lower, which isn't used.", "method": "Plane-wave PAW DFT in our DFT code. rev-vdW-DF2 made the structures and vibrations, from starts that learned potentials proposed, and r²SCAN+rVV10, optB88-vdW and RPBE are single points on those structures. optB88-vdW is close kin to rev-vdW-DF2, so their agreement shows little. RPBE has no dispersion, so it binds large fragments too weakly, to the slab and to each other. A star marks what is adsorbed. Energies are electronic, with no zero-point energy unless they say so. PET-MAD ran with D3 dispersion. The slab is Rh72, with its lowest 36 atoms held, in a cell of 1.07 nm² by 25 Å, with a dipole correction. Its k-mesh is 2×2 shifted for structures and 3×3 for energies, which are extrapolated from a Gaussian smearing of 0.2 eV. Each energy had a search for lower electronic states. rev-vdW-DF2's also tested for a magnet, and the other methods have spin only where it found one. In a bond or a structure the slab's atoms are marked (s) and the layer's (l), and z is from the slab's highest atom under the layer alone. Atoms count as bonded within 1.22 times the sum of their covalent radii plus 0.1 Å, and hollows of different stacking aren't told apart. Wavenumbers are with the slab held still, so by the reduced mass the stretch of a bond to one of its atoms is too low, by up to about half where that atom is much the lighter. The layer is held still too, so the stretch of a heavy atom's bond to one of its light atoms can be several times too low. The layer serves as the surface. Its atoms stay near their places in the lowest arrangement found in which all touch the slab, and none of the slab's moves by over about 1.8 Å. Each energy is taken against that layer alone. Whatever the equation names is added to the whole layer. Whether such a layer would form, or last at a process's temperature, isn't tested here.", "the_layer_alone_in_rev-vdW-DF2": {"copies_by_their_bonds": {"B to 5 Rh": 11}, "copies_under_a_slab_atom": 5, "it_rebuilds_the_face": "It moves atoms of the slab by up to about 1.4 Å."}, "known_errors": ["Against 9 binding energies of H, O and small molecules on Ru, Rh and Ir, derived from measurements, the mean absolute error was 0.33 eV (29% of the mean size) in rev-vdW-DF2, 0.49 (43%) in r²SCAN+rVV10, 0.33 (29%) in optB88-vdW and 0.29 (25%) in RPBE. In rev-vdW-DF2, all of them were too strong. RPBE's error is mostly that of NH₃ and two alkanes, which it binds too weakly or not at all. In rev-vdW-DF2, 7 differences between them of over 0.2 eV (0.61 on average) were 25% off, and 100% had the right sign. So rev-vdW-DF2 missed our pass mark (0.2 eV and 25%, with differences under 50% off and 85% right in sign). Trends between faces are barely tested. No measured case had a halogen, a precursor or a large ligand, or was on Mo or a compound.", "That check is of clean faces. Among spectators only two values were checked, water's binding among O on Ru and CO's barrier to burning among O on Rh (with 0.44 of a layer, against the measured 0.5), and the mean absolute error was 0.18 eV (20% of the mean size) in rev-vdW-DF2, 0.33 (37%) in r²SCAN+rVV10, 0.18 (21%) in optB88-vdW and 0.27 (30%) in RPBE. These are too few for a pass.", "A lower arrangement may exist. A fragment that is no step's reactant has seldom had such a start.", "Of 161 random states and tops on covered faces, a search twice as long from another seed found one lower by over 0.1 eV for 29 (18%), by 1.12 eV at most, and only a higher one for 25. It found one for 1 of the 2 that had none.", "In 14 random cases with no spin in the narrower cells, VASP's r²SCAN+rVV10 gave the saddles' heights over their two ends within 0.008 eV of this program's on average (1.0% of their mean size), and 0.04 eV at worst."], "search": "The learned potential PET-MAD relaxed 32 starts, and then 16 changes to the lowest. Another learned potential relaxed the lowest again, with more starts. DFT relaxed 5 of the proposed structures.", "reaction": "BH3(g) → BH2* + 0.5 H2(g)", "its_energy_eV": {"covered": {"rev-vdW-DF2": -2.32, "r²SCAN+rVV10": -2.51, "optB88-vdW": -2.15, "RPBE": -1.83, "range": "0.68 eV, 31% of their mean size (0.36 eV without RPBE)", "signs": "agree"}, "clean": {"rev-vdW-DF2": -2.59, "r²SCAN+rVV10": -2.85, "optB88-vdW": -2.34, "RPBE": -2.07}}, "rise_from_the_clean_face_eV": {"rev-vdW-DF2": 0.27, "r²SCAN+rVV10": 0.34, "optB88-vdW": 0.19, "RPBE": 0.24, "range": "0.15 eV, 58% of their mean size (0.15 eV without RPBE)", "signs": "agree"}, "in_rev-vdW-DF2": {"bonded": "B to 3 Rh; H to 1 Rh", "bonded_on_the_clean_face": "B to 5 Rh; H to 2 Rh; H to 1 Rh", "bonds_to_the_slab_Å": {"B1–Rh(s)": [2.14, 2.14, 2.15], "H3–Rh(s)": [1.69]}, "own_bonds_Å": {"B1–H2": 1.21, "B1–H3": 1.39}, "bader_charge_e": 0.02, "bader_charges_e": {"B1": 0.85, "H2": -0.54, "H3": -0.3}, "work_function_eV": {"the_layer_alone": 5.19, "with_it": 5.18}, "wavenumbers_cm-1": "243 328 406 501 556 618 1233 1703 2503", "structure_Å": "B1 0.00 0.00 0.68; H2 -0.47 -0.58 1.63; H3 0.78 0.96 1.32; Rh(s) 0.76 -1.12 -0.99; Rh(s) -1.24 0.52 -0.99; Rh(s) 1.24 1.52 -0.21"}, "run_times": ["a search for a fragment's layers with the learned potential PET-MAD (97 atoms): 4,499 s on 16 vCPUs (AMD EPYC).", "anneals by molecular dynamics, and relaxations with a learned potential, and not DFT (83 atoms): 64 s on one shared H100.", "relaxations with a learned potential, and not DFT, 2 runs (83 to 86 atoms): 1 to 11 s each on one shared H100.", "rev-vdW-DF2 relaxation of a slab in our DFT code, 9 runs (83 to 86 atoms): 90 to 371 s each on 16 vCPUs (AMD EPYC, Intel Xeon).", "rev-vdW-DF2 single point on a slab in our DFT code, with a search for lower electronic states, 3 runs (83 to 86 atoms): 66 to 535 s each on 16 vCPUs (AMD EPYC, Intel Xeon).", "a search for a fragment's poses with the learned potential PET-MAD (86 atoms): 237 s on 16 vCPUs (Intel Xeon).", "r²SCAN+rVV10 single point on a slab in our DFT code, with a search for lower electronic states, 2 runs (83 to 86 atoms): 173 to 211 s each on 16 vCPUs (AMD EPYC).", "optB88-vdW single point on a slab in our DFT code, with a search for lower electronic states, 2 runs (83 to 86 atoms): 71 to 74 s each on 16 vCPUs (AMD EPYC).", "RPBE single point on a slab in our DFT code, with a search for lower electronic states, 2 runs (83 to 86 atoms): 69 to 111 s each on 16 vCPUs (AMD EPYC).", "rev-vdW-DF2 force constants of an adsorbate by finite differences in our DFT code (86 atoms): 375 s on 16 vCPUs (AMD EPYC)."]}